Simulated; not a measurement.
{"guest": "H", "face": "Ni(111)", "about": "H on the face and between the atoms under it. That bears on whether it gathers at the face of a growing film of Ni, or is buried in it.", "coverage": "7 H atoms in the cell, or 14.7 on each nm². One goes under the face while the others stay on their sites.", "method": "Plane-wave PAW DFT in VASP 6.6.1, with its usual datasets at 450 eV. rev-vdW-DF2 made the structures, from the proposals of the learned potential PET-MAD. RPBE, BEEF-vdW and r²SCAN+rVV10 are single points on those, with all lengths scaled to each one's own lattice. The face is an ideal one, in a small cell with no other defect, and energies are electronic unless they say otherwise. The slab is Ni54, 10.1 Å thick with its lowest 18 atoms held, in a cell of 0.48 nm² by 23.6 Å. Its k-mesh is 3×3 for structures and 5×5 for energies, which are extrapolated from a Gaussian smearing of 0.2 eV, and have a dipole correction. The slab is a ferromagnet in every run, and rev-vdW-DF2's nonlocal term has its form for spin. Against rev-vdW-DF2's, lengths are +1.8% in RPBE, +1.2% in BEEF-vdW, -0.6% in r²SCAN+rVV10. A depth is measured from the surface that a ball of radius 4 Å traces as it rolls over the film's nuclei. An atom is on the face where that is negative, shallow down to 2.15 Å, and deep from there to 4.3 Å.", "search": "PET-MAD relaxed 64 layers on the lone atom's sites, and DFT 3 of them. The layer is the lowest whose atoms all stay apart and on the face. The atom that goes under is PET-MAD's most weakly bound, among those whose removal moves no other by over 0.9 Å, if there are any. PET-MAD relaxed 480 starts of that atom, on the face and under it, and found 53 minima that leave the other atoms on their sites. DFT relaxed the lowest few of each zone. A zone's state is the lowest that ended there. Any structure in which whole planes of the film had slid was set aside, even if lower, since these values are for the unfaulted film. PET-MAD then tried 96 bands between near minima, and 48 pushes of the atom. A top is the highest saddle that DFT converged on the lowest route that was found between two states, and was followed down on both sides. A route may begin at any site on the face whose depth is less than −0.8 Å, since moves along the face are taken to be easier. A lower state or route may exist, and a hop this near the face needn't have the bulk's barrier.", "known_errors": ["Our check against measurements, mostly quoted ones, had only lone atoms in pure metals, with no halogen and only two on a lattice site. It added the interstitials' zero-point energies. For the deepest H's energy against the enthalpy of solution in the bulk, in 14 cases (H), rev-vdW-DF2 was off by a mean 0.11 eV (24% of their mean size), and by 21% in the changes between them, which met our mark. The first figure is 42% in RPBE, 52% in BEEF-vdW and 23% in r²SCAN+rVV10. For the face's state against the deepest, beside the enthalpy of segregation, in 15 cases (C, S, Si and H), rev-vdW-DF2 was off by a mean 0.29 eV (23% of their mean size), and by 56% in the changes between them, which missed our mark. The first figure is 25% in RPBE, 25% in BEEF-vdW and 30% in r²SCAN+rVV10. Those on a lattice site were off by 0.70 eV (50%) and 0.75 eV (79%), against measurements that we had marked beforehand as weak.", "For the barriers against measured ones, most of which are of diffusion in the bulk and were set beside the inner hop's, in 15 cases (C, H, N and O), rev-vdW-DF2 was off by a mean 0.24 eV (18% of their mean size), and by 34% in the changes between them, which missed our mark. The first figure is 17% in RPBE, 19% in BEEF-vdW and 19% in r²SCAN+rVV10.", "In random samples, the differences between a case's states and tops moved by a mean 0.01 eV (1% of their mean size) and at most 0.10 eV, in 174 cases, with two more k-points each way in rev-vdW-DF2. Lone atoms' formation energies then moved by a mean 0.01 eV (1% of their mean size) and at most 0.14 eV, in 171 cases. The Bader charges' grid wasn't tested.", "Our DFT code, a second code with its own datasets, differed on the energies between states and tops by a mean 0.02 eV (1% of their mean size) and at most 0.14 eV, in 122 cases, and in r²SCAN+rVV10 by a mean 0.02 eV (1% of their mean size) and at most 0.15 eV, in 122 cases. It didn't repeat the formation energies.", "On lattice sites, a larger slab moved those differences in rev-vdW-DF2 by a mean 0.11 eV (13% of their mean size) and at most 0.53 eV, in 18 cases, and the formation energies by a mean 0.09 eV (5% of their mean size) and at most 0.59 eV, in 20 cases.", "Between the atoms, a larger slab moved those differences in rev-vdW-DF2 by a mean 0.08 eV (4% of their mean size) and at most 0.37 eV, in 9 cases, and the formation energies by a mean 0.05 eV (4% of their mean size) and at most 0.20 eV, in 9 cases.", "With three times the starts, on the same potential, 1 of 119 states and 1 of 15 tops were new or over 0.05 eV lower."], "states": {"on the face": {"mean_formation_energy_eV": {"from": "½ H2, in the gas", "rev-vdW-DF2": -0.54, "RPBE": -0.39, "BEEF-vdW": -0.33, "r²SCAN+rVV10": -0.61, "range": "0.28 eV, 60% of their mean size", "signs": "agree"}, "in_rev-vdW-DF2": {"depth_Å": -1.14, "height_over_the_clean_face's_outermost_atoms_Å": 0.94, "nearest_neighbours_Å": {"Ni": [1.66, 1.69, 1.69]}, "nearest_other_guest_Å": 2.47, "bader_charge_e": -0.19, "largest_move_of_a_film_atom_Å": 0.08, "strain_energy_of_the_film_without_its_guests_on_the_structures_mesh_eV": 0.07, "change_of_the_cell's_moment_μB": -3.7, "wavenumbers_cm-1": "917 1032 1195", "it_and_its_neighbours_Å": "H 0.00 0.00 0.94; Ni 0.00 -1.42 0.08; Ni 1.24 0.72 0.04; Ni -1.24 0.72 0.04; H 3.70 -0.71 0.98; H -1.24 2.14 0.94; H 1.24 2.14 0.94; H 3.70 2.10 0.94; H 1.27 -2.12 0.94; H -1.27 -2.12 0.94"}}, "shallow": {"energy_over_that_on_the_face_eV": {"rev-vdW-DF2": 0.52, "RPBE": 0.47, "BEEF-vdW": 0.49, "r²SCAN+rVV10": 0.61, "range": "0.14 eV, 27% of their mean size", "signs": "agree"}, "in_rev-vdW-DF2": {"depth_Å": 0.69, "height_over_the_clean_face's_outermost_atoms_Å": -0.88, "nearest_neighbours_Å": {"Ni": [1.74, 1.75, 1.75, 1.82, 1.82, 1.86]}, "nearest_other_guest_Å": 2.4, "bader_charge_e": -0.17, "largest_move_of_a_film_atom_Å": 0.11, "strain_energy_of_the_film_without_its_guests_on_the_structures_mesh_eV": 0.17, "change_of_the_cell's_moment_μB": -3.7, "wavenumbers_cm-1": "765 826 878", "it_and_its_neighbours_Å": "H 0.00 0.00 -0.88; Ni 0.00 -1.44 0.08; Ni -1.24 0.79 0.07; Ni 1.24 0.79 0.07; Ni 1.26 -0.69 -2.00; Ni -1.26 -0.69 -2.00; Ni 0.00 1.49 -2.01; H 0.00 1.49 0.99; H -1.24 -2.14 0.96; H 1.24 -2.14 0.96; H 3.70 -2.13 0.97; H -2.46 0.09 0.95; H 2.46 0.09 0.96"}}, "deep": {"energy_over_that_on_the_face_eV": {"rev-vdW-DF2": 0.61, "RPBE": 0.57, "BEEF-vdW": 0.58, "r²SCAN+rVV10": 0.73, "range": "0.16 eV, 26% of their mean size", "signs": "agree"}, "in_rev-vdW-DF2": {"depth_Å": 2.94, "height_over_the_clean_face's_outermost_atoms_Å": -2.98, "nearest_neighbours_Å": {"Ni": [1.78, 1.78, 1.79, 1.79, 1.79, 1.79]}, "nearest_other_guest_Å": 4.19, "bader_charge_e": -0.17, "largest_move_of_a_film_atom_Å": 0.14, "strain_energy_of_the_film_without_its_guests_on_the_structures_mesh_eV": 0.15, "change_of_the_cell's_moment_μB": -3.6, "wavenumbers_cm-1": "791 809 825", "it_and_its_neighbours_Å": "H 0.00 0.00 -2.98; Ni -1.26 -0.72 -4.01; Ni -1.26 0.73 -1.94; Ni 1.26 -0.72 -4.01; Ni 1.26 0.73 -1.95; Ni 0.00 -1.45 -1.93; Ni 0.00 1.46 -4.02; H 1.24 0.72 1.01; H 0.01 -2.87 0.96; H -1.24 3.55 0.98; H 1.24 3.54 0.99; H -1.22 -0.65 0.97; H 3.69 -0.65 0.98"}}}, "barriers": {"rates": "By transition-state theory for one atom, at kT/h over the highest in free energy of the top and the two states, with no tunnelling or count of equivalent paths. Only that atom vibrates, harmonically and as in rev-vdW-DF2, with modes under 50 cm⁻¹ raised to that. At a top it has the two modes across its own motion.", "°C": [200, 300, 400], "from the face to the shallow state": {"route": "PET-MAD's route has 2 saddles, of which DFT tried the highest 2. DFT tried the tops of 3 routes.", "inward": {"barrier_eV": {"rev-vdW-DF2": 0.72, "RPBE": 0.63, "BEEF-vdW": 0.66, "r²SCAN+rVV10": 0.78, "range": "0.15 eV, 22% of their mean size"}, "rev-vdW-DF2_zero_point_change_to_the_top_eV": 0.01, "rev-vdW-DF2_prefactor_at_300_°C_per_s": "9.7e+12", "log10_rate_constant_per_s": {"rev-vdW-DF2": [5.2, 6.6, 7.6], "RPBE": [6.0, 7.3, 8.2], "BEEF-vdW": [5.8, 7.1, 8.0], "r²SCAN+rVV10": [4.5, 6.0, 7.1], "range": [1.5, 1.3, 1.1]}}, "outward": {"barrier_eV": {"rev-vdW-DF2": 0.2, "RPBE": 0.16, "BEEF-vdW": 0.17, "r²SCAN+rVV10": 0.16, "range": "0.04 eV, 23% of their mean size"}, "rev-vdW-DF2_zero_point_change_to_the_top_eV": 0.06, "rev-vdW-DF2_prefactor_at_300_°C_per_s": "8.2e+12", "log10_rate_constant_per_s": {"rev-vdW-DF2": [10.2, 10.7, 11.0], "RPBE": [10.6, 11.0, 11.3], "BEEF-vdW": [10.5, 10.9, 11.2], "r²SCAN+rVV10": [10.5, 11.0, 11.3], "range": [0.4, 0.3, 0.3]}}, "top_in_rev-vdW-DF2": {"depth_Å": -0.07, "height_over_the_clean_face's_outermost_atoms_Å": -0.18, "nearest_neighbours_Å": {"Ni": [1.55, 1.55, 1.55]}, "nearest_other_guest_Å": 2.71, "bader_charge_e": -0.22, "largest_move_of_a_film_atom_Å": 0.13, "strain_energy_of_the_film_without_its_guests_on_the_structures_mesh_eV": 0.25, "change_of_the_cell's_moment_μB": -3.9, "wavenumbers_cm-1": "1662 1710", "it_and_its_neighbours_Å": "H 0.00 0.00 -0.18; Ni -0.01 -1.53 0.07; Ni -1.32 0.78 0.05; Ni 1.31 0.81 0.02; H -1.21 2.15 0.95; H -1.27 -2.18 0.96; H 1.23 -2.14 0.97; H 0.00 4.27 0.95; H -2.49 0.03 0.94; H 2.46 0.08 0.96"}, "minima_on_its_two_sides_in_rev-vdW-DF2": {"outer": {"is": "with a further guest on another site", "depth_Å": -1.11, "eV_against_the_top_on_the_structures_mesh": -0.68}, "inner": {"is": "with a further guest on another site", "depth_Å": 0.65, "eV_against_the_top_on_the_structures_mesh": -0.16}}}, "from the shallow state to the deep state": {"route": "PET-MAD's route has 2 saddles, of which DFT tried the highest 2.", "inward": {"barrier_eV": {"rev-vdW-DF2": 0.53, "RPBE": 0.51, "BEEF-vdW": 0.51, "r²SCAN+rVV10": 0.58, "range": "0.07 eV, 13% of their mean size"}, "rev-vdW-DF2_zero_point_change_to_the_top_eV": 0.05, "rev-vdW-DF2_prefactor_at_300_°C_per_s": "8.2e+12", "log10_rate_constant_per_s": {"rev-vdW-DF2": [6.7, 7.8, 8.6], "RPBE": [6.8, 7.9, 8.7], "BEEF-vdW": [6.9, 8.0, 8.7], "r²SCAN+rVV10": [6.1, 7.3, 8.1], "range": [0.8, 0.7, 0.6]}}, "outward": {"barrier_eV": {"rev-vdW-DF2": 0.43, "RPBE": 0.42, "BEEF-vdW": 0.42, "r²SCAN+rVV10": 0.46, "range": "0.04 eV, 9% of their mean size"}, "rev-vdW-DF2_zero_point_change_to_the_top_eV": 0.06, "rev-vdW-DF2_prefactor_at_300_°C_per_s": "8.1e+12", "log10_rate_constant_per_s": {"rev-vdW-DF2": [7.7, 8.6, 9.3], "RPBE": [7.9, 8.8, 9.4], "BEEF-vdW": [7.8, 8.7, 9.4], "r²SCAN+rVV10": [7.4, 8.4, 9.0], "range": [0.5, 0.4, 0.4]}}, "top_in_rev-vdW-DF2": {"depth_Å": 1.72, "height_over_the_clean_face's_outermost_atoms_Å": -1.94, "nearest_neighbours_Å": {"Ni": [1.54, 1.54, 1.54]}, "nearest_other_guest_Å": 3.24, "bader_charge_e": -0.19, "largest_move_of_a_film_atom_Å": 0.13, "strain_energy_of_the_film_without_its_guests_on_the_structures_mesh_eV": 0.33, "change_of_the_cell's_moment_μB": -3.9, "wavenumbers_cm-1": "1659 1667", "it_and_its_neighbours_Å": "H 0.00 0.00 -1.94; Ni 0.00 1.54 -2.00; Ni 1.33 -0.77 -1.98; Ni -1.33 -0.77 -1.98; H 0.00 1.41 0.98; H -1.21 -2.16 0.95; H 1.21 -2.16 0.95; H 0.00 4.25 1.00; H -2.45 0.07 0.95; H 2.45 0.07 0.95"}, "minima_on_its_two_sides_in_rev-vdW-DF2": {"outer": {"is": "shallow", "depth_Å": 0.69, "eV_against_the_top_on_the_structures_mesh": -0.51}, "inner": {"is": "deep", "depth_Å": 2.31, "eV_against_the_top_on_the_structures_mesh": -0.18}}}}, "run_times": ["rev-vdW-DF2 single points on a crystal at several volumes in VASP (1 atoms): 356 s on 16 vCPUs (AMD EPYC).", "RPBE single points on a crystal at several volumes in VASP (1 atoms): 41 s on 16 vCPUs (AMD EPYC).", "BEEF-vdW single points on a crystal at several volumes in VASP (1 atoms): 380 s on 16 vCPUs (AMD EPYC).", "r²SCAN+rVV10 single points on a crystal at several volumes in VASP (1 atoms): 106 s on 16 vCPUs (AMD EPYC).", "a search with the learned potential PET-MAD, 9 runs (54 to 61 atoms): 12 to 3,611 s each on 16 vCPUs (AMD EPYC, Intel Xeon).", "rev-vdW-DF2 relaxation of a slab in VASP, with the learned potential PET-MAD choosing the steps, 16 runs (54 to 61 atoms): 1,330 to 3,833 s each on 16 vCPUs (AMD EPYC, Intel Xeon).", "rev-vdW-DF2 single point on a slab in VASP, with Bader's charges by critic2, 10 runs (54 to 61 atoms): 1,430 to 10,127 s each on 16 vCPUs (AMD EPYC, Intel Xeon).", "RPBE, BEEF-vdW and r²SCAN+rVV10 single points on a slab in VASP, 6 runs (54 to 61 atoms): 7,576 to 14,018 s each on 16 vCPUs (AMD EPYC, Intel Xeon).", "rev-vdW-DF2 test for spin, force constants of a guest, and single point without it in VASP, 5 runs (61 atoms): 2,418 to 4,848 s each on 16 vCPUs (AMD EPYC, Intel Xeon).", "rev-vdW-DF2 search for a saddle in VASP, with the learned potential PET-MAD choosing the steps, 6 runs (61 atoms): 2,004 to 3,649 s each on 16 vCPUs (AMD EPYC, Intel Xeon).", "rev-vdW-DF2 relaxations from a saddle's two sides in VASP, with the learned potential PET-MAD choosing the steps, 2 runs (61 atoms): 2,970 to 5,097 s each on 16 vCPUs (Intel Xeon).", "rev-vdW-DF2 relaxation of a molecule, and its single points in four functionals, in VASP (2 atoms): 132 s on 16 vCPUs (AMD EPYC)."]}